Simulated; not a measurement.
{"formula": "RbSbBrF3", "space_group": "P-1", "property": "effective masses", "method": {"name": "r²SCAN without spin–orbit coupling or phonons, as the bare bands' conductivity masses, averaged over each edge's carriers at 300 K", "program": "The DFT code and BoltzTraP2 26.3.1", "known_error": "We have no test on bands as narrow as its holes', whose masses depend strongly on the functional, and whose real carriers often hop as small polarons, while in our tests the electrons' masses of 12 semiconductors were 8% off HSE06's."}, "notes": ["A carrier's mass is the harmonic mean over directions.", "The distance to the next band is the least at one k-point, among the states within 0.1 eV of the edge.", "Spin–orbit coupling on its heavy atoms can change the masses markedly.", "Values are capped at 50 mₑ. A heavier mass is only rough, and the interpolation's noise can make it far too light.", "Coordinates of k are in the reciprocal axes of the conventional cell.", "The remaining notes are on the crystal's structure and ground state.", "The gap of a halide in r²SCAN is typically 25 to 35% too narrow, by our tests."], "values": {"electron_mass_mₑ": 0.98, "electron_masses_by_direction_mₑ": {"at 10° from a": 0.63, "at 15° from the normal to the ac plane": 1.0, "at 13° from the normal to the ab plane": 2.0}, "electron_density_of_states_mass_mₑ": 1.0, "effective_density_of_conduction_states_at_300_K_per_cm3": 2.7e+19, "conduction_bottom_at": "zone-boundary point k = (0, 0.5, −0.5)", "distance_to_the_next_conduction_band_eV": 0.61, "hole_mass_mₑ": 5.2, "hole_masses_by_direction_mₑ": {"at 16° from b": 2.2, "at 4° from a": 9.8, "at 4° from the normal to the ab plane": "over 50"}, "hole_density_of_states_mass_mₑ": 9.5, "effective_density_of_valence_states_at_300_K_per_cm3": 7.4e+20, "valence_top_at": "zone-boundary point k = (0, 0, 0.5)", "distance_to_the_next_valence_band_eV": 0.11}, "structure": {"cell": {"a": 4.494, "b": 7.7, "c": 8.97, "alpha": 110.45, "beta": 100.04, "gamma": 104.07}, "sites": [["Rb", "2i", 0.0148, 0.189, 0.3504], ["Sb", "2i", 0.314, 0.6608, 0.2078], ["Br", "2i", 0.437, 0.2675, 0.0714], ["F", "2i", 0.2209, 0.2584, 0.6988], ["F", "2i", 0.305, 0.6232, 0.415], ["F", "2i", 0.3962, 0.9446, 0.3189]], "relaxed_in": "r²SCAN", "starting_structure": "a measured one from the Crystallography Open Database"}, "ground_state": {"method": "r²SCAN", "program": "dft", "energy_above_hull_meV_per_atom": 0, "magnetic_order": "none"}, "notes_on_the_results": {"notes": ["Holes, whose edge lies at the zone-boundary point k = (0, 0, 0.5): 2.19 mₑ at 16° from b, 9.80 at 4° from a and 51 at 4° from the normal to the ab plane, with a harmonic mean of 5.18. Their density-of-states mass, with all bands and valleys, is 9.54 mₑ. At the edge's own wavevector, the next band lies 0.53 eV lower. Among the states within 0.1 eV of the edge, that vertical distance falls to about 0.11 eV."]}, "run_times": {"this_property": ["r²SCAN single point with band energies, 5 runs (12 atoms, 45 k-points): from 8 s (bands at 122 k-points) to 14 s (bands at 298 k-points) on 16 vCPUs (AMD EPYC), summing to 57 s.", "r²SCAN single point with band energies (12 atoms, 45 k-points, bands at 1 k-point): 9 s on 4 vCPUs (AMD EPYC).", "BoltzTraP2, band interpolation and Boltzmann transport (12 atoms, 5 bands, 609 irreducible k-points): 13 s on 4 vCPUs (AMD EPYC).", "Together these used 17 vCPU-minutes."]}}